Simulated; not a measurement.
{"formula": "Sc4Zr", "space_group": "I4/m", "property": "orbital make-up of the electronic states", "method": {"name": "r²SCAN, with Löwdin's projections of the states", "program": "our DFT code", "known_error": "In our tests on 61 crystals, our DFT code and VASP agreed within 0.05 eV on a centre and 1 point on a share nine times in ten, but another choice of orbitals often changes a share by 10 to 60% of itself, and typically moves a centre by 0.1 eV, or by 0.3 for an early metal's d and 0.7 for a metal's p."}, "notes": ["Our DFT code projects the states on free atoms' orbitals, made orthogonal by Löwdin's method, and our own script averages over energy, so counts and shares are approximate.", "A shell's centre is the mean energy of the middle 80% of its filled states, over all its element's atoms, and its marks are the means around their 10% and 90% points. Its count includes its share of the bonds, so a formally empty shell has one too.", "Energies are from the Fermi level, and states are counted down to −17 eV. A shell may have gaps between its marks, so its centre is a mean and needn't be a level. Weight in a distant band can pull a mark far out, and the centre too.", "Densities of states are of both spins, and are converged to about 5%, except beside narrow peaks and in dips. Those at the Fermi level are averaged over about 0.1 eV, so beside a steep edge they take in its tail.", "The rest of the states lies in shells that aren't named, such as most elements' outer s, or in no orbital, as between the atoms. Most metals' empty p shells aren't projected on, so their neighbours' counts and shares take in part of that weight.", "The d shell of Sc is wide enough to take in part of the neighbours' states, so its weight in the filled states and at the Fermi level can be too high."], "caution": "The crystal's structure or ground state is in some doubt; see the notes after the results.", "structure": {"cell": {"a": 7.298, "c": 4.593}, "sites": [["Sc", "8h", 0.2059, 0.3979, 0], ["Zr", "2a", 0, 0, 0]], "relaxed_in": "r²SCAN", "starting_structure": "a calculated one from the Alexandria database"}, "values": {"filled_shells": {"Sc 3d": {"electrons_per_atom": 1.8, "centre_eV": -0.88, "lower_mark_eV": -2.0, "upper_mark_eV": -0.2}, "Zr 4d": {"electrons_per_atom": 3.4, "centre_eV": -0.89, "lower_mark_eV": -2.0, "upper_mark_eV": -0.2}}, "states_at_the_fermi_level_per_eV_per_atom": 1.23, "mean_states_per_eV_per_atom_in_ranges_from_the_fermi_level": {"−1.5 to 0 eV": 1.27, "−0.3 to 0 eV": 1.49, "0 to 0.3 eV": 1.23, "0 to 1.5 eV": 1.5}, "shares_at_the_fermi_level_percent": {"Sc 3d": 60, "Zr 4d": 18, "the rest": 21}, "states_at_the_fermi_level_per_eV_per_atom_of_its_element": {"Sc 3d": 0.93, "Zr 4d": 1.12}}, "ground_state": {"method": "r²SCAN", "program": "our DFT code", "energy_above_hull_meV_per_atom": 75, "magnetic_order": "ferrimagnetic", "kind_of_order_is_decided_in_this_method": false}, "notes_on_the_results": {"notes": ["Within 1.5 eV of the Fermi level the density of states, per eV and atom and averaged over about 0.1 eV, is highest (1.87) at −0.45 eV. Within 1.5 eV of the Fermi level it is lowest (0.84) at −1.15 eV.", "The remaining notes are on the crystal's structure and ground state.", "The magnetic order is undecided, since the lowest states are too close to rank with confidence. DFT often gives a metal weak moments that the real one lacks, so this one's may not be real."]}, "run_times": {"this_property": ["Our DFT code, r²SCAN single point with density of states (5 atoms, 9×9×9 k-mesh, 17×17×17 k-mesh for the density of states, spin-polarised): 49 s on 16 vCPUs (AMD EPYC)."]}}